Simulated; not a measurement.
{"formula": "Tl2CoNp3O12", "space_group": "C2/m", "property": "band gap", "method": {"name": "HSE06, without phonons or spin–orbit coupling", "program": "dft", "known_error": "We have no test on such magnets, and in our tests on four magnetic dioxides of actinides HSE06 missed the measured gap by 0.3 eV on average."}, "notes": ["Whether the gap is direct is judged in the zone of the magnetic cell, which is twice as large as the crystal's primitive cell and folds its bands.", "If this gap lies between the filled and the empty d levels of Co, HSE06 may overstate it, since in pyrite it sets such levels over 1 eV farther apart than GW does (Zhang and Jiang, 2021, Front. Chem. 9, 747972).", "Spin–orbit coupling, which is left out, splits a partly filled f shell, and may change this gap markedly.", "The remaining notes are on the crystal's structure and ground state.", "A partly filled 5f shell has several states in r²SCAN, and a calculation can end in one that is up to 0.1 eV per atom above the lowest, with another gap and another ranking of the magnetic orders. An order of the 5f electrons can distort a crystal far more here than it really does: in our tests it strained a cubic one by 3.5%.", "The ground state's moments on neptunium are the spins alone, without the orbital moments that spin–orbit coupling brings. The real moments on neptunium, and their order, may be quite different, or they may vanish.", "r²SCAN puts the filled 5f levels of neptunium too high and the empty ones too low, so the real gap may be much wider than r²SCAN's, as it was by 1.5 to 2 eV in our tests of three dioxides.", "r²SCAN can choose the wrong magnetic order, or give one to a crystal that really has none."], "caution": "The crystal's structure or ground state is in some doubt; see the notes after the results.", "structure": {"cell": {"a": 12.117, "b": 7.742, "c": 7.234, "beta": 119.72}, "sites": [["Tl", "4i", 0.3951, 0, 0.6803], ["Co", "2a", 0, 0, 0], ["Np", "2c", 0, 0, 0.5], ["Np", "4e", 0.25, 0.25, 0], ["O", "4i", 0.0511, 0, 0.2889], ["O", "4i", 0.3335, 0, 0.0562], ["O", "8j", 0.1196, 0.1747, 0.0575], ["O", "8j", 0.1315, 0.1895, 0.6673]], "relaxed_in": "r²SCAN", "starting_structure": "a calculated one from the Alexandria database"}, "values": {"band_gap_eV": 2.7, "gap_type": "direct", "least_direct_gap_eV": 2.7, "band_gap_with_spin_orbit_eV": null}, "ground_state": {"method": "r²SCAN", "program": "dft", "energy_above_hull_meV_per_atom": 82, "band_gap_eV": 0.67, "band_gap_with_spin_orbit_eV": 0.52, "magnetic_order": "antiferromagnetic"}, "notes_on_the_results": {"notes": ["HSE06 with spin–orbit coupling isn't set up here for magnets. The change that the coupling makes in r²SCAN would leave a gap of 2.55 eV, but what it does to this partly filled shell there needn't hold in HSE06.", "The remaining notes are on the crystal's structure and ground state.", "The crystal's relaxation began in space group R-3m with 18 atoms in the primitive cell, and didn't keep that symmetry.", "Against the structure on which the magnetic orders were first compared, the lowest one's relaxation shifts atoms by up to 0.34 Å.", "The ground state's band edges weren't searched for again with spin–orbit coupling, so its gap with that may be too wide."]}, "run_times": {"this_property": ["HSE06 single point with band energies, 2 runs (36 atoms, 12 k-points, bands at 7 k-points, spin-polarised): 11 to 12 min each on 32 vCPUs (Intel Xeon).", "PBEsol+U single point, 2 runs (36 atoms, 4 k-points, spin-polarised): 38 s each on 4 vCPUs (Intel Xeon).", "PBEsol+U search for the lowest filling of the orbitals (36 atoms, 4 k-points, spin-polarised, light settings): 2.5 min on 4 vCPUs (Intel Xeon).", "Together these used 12 vCPU-hours."]}}